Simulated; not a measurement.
{"step": "the O vacancy + H₂ → 2 H on its cations", "site": "a vacancy of O", "place": "1.2 Å into the amorphous Al₂O₃ from interface 1, amorphous InGa₃Zn₂O₈ under amorphous Al₂O₃", "stack": "amorphous Al₂O₃ on amorphous InGa₃Zn₂O₈", "series": ["the reactions of one O vacancy (at O101, a vacancy of O) in a stack of amorphous Al₂O₃ on amorphous InGa₃Zn₂O₈, by the reagent", "the step the O vacancy + H₂ → 2 H on its cations, at the O vacancy of amorphous Al₂O₃ in a stack of amorphous Al₂O₃ on amorphous InGa₃Zn₂O₈, by its depth at interface 1, amorphous InGa₃Zn₂O₈ under amorphous Al₂O₃", "the O vacancy + H₂ → 2 H on its cations, at the vacancy that O101 leaves in a stack of amorphous Al₂O₃ on amorphous InGa₃Zn₂O₈, and in stacks made from the same glass, by the channel's share of In among In and Ga"], "model": "The clean cell has 270 atoms and is 11.0 × 11.0 Å in the plane. It repeats 14 Å of amorphous InGa₃Zn₂O₈ and 11 Å of amorphous Al₂O₃, with no vacuum. The periodic stack has 14 Å of amorphous InGa₃Zn₂O₈ and 11 Å of amorphous Al₂O₃, with two abrupt interfaces and no hydrogen. Both glasses were melted and quenched together, with walls to keep their cations from mixing, on the learned potential NEP89, and then annealed on the learned potential PET-MAD, while a restraint kept the layers from polarising along the normal. This one was chosen from 8 that r²SCAN relaxed, by their energies, gaps, built-in fields and odd coordinations. It was quenched as InGaZnO₄, and Ga then replaced half of the In, evenly in depth and on the sites with fewer neighbours. r²SCAN aged it by keeping whichever of 1022 local disturbances lowered it, and relaxed its atoms and its period at a fixed area. The glass rearranged on that replacement, with atoms moving by up to 2.2 Å, so a site may have other neighbours than in the InGaZnO₄ stack. It is one model of many possible local structures.", "method": "Plane-wave PAW DFT in our DFT code, with waves that fade out about a cutoff of 510 eV and end at 561, the one k-point (¼, ¼, ¼) and 0.01 eV of Gaussian smearing. A model of springs sketched routes for this step, with its possible partners and the sides from which they meet. A learned potential followed those, and proposed 2 routes. The meta-GGA r²SCAN took a single point at each one's top, and relaxed the ends of each, with all atoms free in a fixed lattice. It ran a climbing-image nudged elastic band of five inner images on 2 of them, and the one with about the lowest top is given, with a preference for the named bonds and for low ends. The screened hybrid HSE06 then relaxed that route's ends and band again. The values in the double range-separated hybrid HISS are single points on HSE06's structures. The values in r²SCAN+rVV10 and the GGA RPBE are single points on r²SCAN's structures. The periodic images of each stage's fitted dipole are removed by this study's own model of layered dielectrics. Every functional's start, top and end were solved with a search for lower electronic states. This is one step at one site of one model, and another mechanism can be lower. The energies have no vibrations, tunnelling or temperature.", "known_errors": "Against 10 measured activation energies of H₂'s reaction with dangling bonds and of the H's loss, with zero-point terms, HSE06 was 0.35 eV off on average (16% of their size). That missed our marks, but beat predicting no change between like cases. The others' mean misses were: HISS 0.36 eV (17%), r²SCAN 0.39 eV (18%). At the Si and Ge of a channel, its barriers counted from H₂ in the gas were on average 0.33 eV too low (21%), and its energies to free an H atom 0.48 eV too high (18%). Some of the measured barriers count from H₂ dissolved in the oxide, which could move that first error by 0.1 eV (6%) either way. Those are all in Si, SiGe, SiC or SiO₂, and no other material's, passivant's or step's energy was checked. In 162 cases drawn at random, a wider search from another seed found a top over 0.1 eV lower in r²SCAN for 11, by up to 1.05 eV (65% of its barrier). In 124 cases, VASP's r²SCAN barrier on the same structures differed by 0.01 eV on average (0.9%). A site alone was relaxed once from the clean stack's structure, with no search for lower forms. ", "notes": ["In r²SCAN another route's end, with the products placed otherwise, lies 0.08 eV under this one's, so the barrier from there is that much higher.", "The two paths differ in whether O82–Al149 changes, so some of the functionals' spread may come from that."], "conventions": "The reaction energy is the end's less the start's. Each is this route's own local minimum, with the reactants or the products side by side, and their lowest form can lie well under it. Atoms keep their numbers in the clean stack, but for added ones and the site's own H, which follow those, and z runs across the layers. Each near atom is given in one periodic image, so a bond may cross the cell's edge. An IAO charge is an atom's charge in our DFT code's intrinsic atomic orbitals.", "bonds_in_HSE06": {"broken": ["Ga11–Al178", "Al164–O216", "H271–H272"], "formed": ["Ga11–H271", "O82–Al149", "Al164–H272", "Al178–H271"]}, "barrier_eV": {"HSE06": 0.52, "HISS": 0.53, "r²SCAN": 0.54, "r²SCAN+rVV10": 0.55, "RPBE": 0.59}, "reverse_barrier_eV": {"HSE06": 0.87, "HISS": 1.04, "r²SCAN": 0.83, "r²SCAN+rVV10": 0.82, "RPBE": 0.67}, "reaction_energy_eV": {"HSE06": -0.36, "HISS": -0.5, "r²SCAN": -0.29, "r²SCAN+rVV10": -0.27, "RPBE": -0.08}, "eV over the neutral site alone and H₂ in the gas": {"start": {"HSE06": 0.77, "HISS": 0.73, "r²SCAN": 0.67, "r²SCAN+rVV10": 0.55, "RPBE": 1.03}, "top": {"HSE06": 1.29, "HISS": 1.26, "r²SCAN": 1.21, "r²SCAN+rVV10": 1.1, "RPBE": 1.63}, "end": {"HSE06": 0.41, "HISS": 0.22, "r²SCAN": 0.38, "r²SCAN+rVV10": 0.28, "RPBE": 0.95}}, "agreement_of_the_functionals": {"spread_of_the_barrier": "0.07 eV, or 13% of HSE06's barrier", "all_give_the_reaction_energy_one_sign": true}, "paths": {"HSE06": {"distance_along_it_angstrom": [0.0, 1.08, 3.07, 4.38, 5.79, 7.22, 8.65], "uncorrected_energy_eV": [0.0, 0.01, 0.07, 0.24, 0.45, 0.52, -0.36], "lengths_angstrom": {"Ga11–Al178": [2.36, 2.35, 2.36, 2.37, 2.41, 2.48, 2.77], "Ga11–H271": [2.76, 2.37, 2.14, 2.22, 2.27, 1.96, 1.62], "O82–Al149": [2.49, 2.21, 2.34, 2.58, 2.62, 2.59, 2.12], "Al164–O216": [1.92, 1.92, 1.87, 2.11, 3.09, 3.01, 3.0], "Al164–H272": [3.2, 2.9, 2.58, 2.02, 1.86, 1.7, 1.56], "Al178–H271": [4.22, 4.12, 2.94, 2.72, 2.62, 2.1, 1.69], "H271–H272": [0.75, 0.75, 0.76, 0.77, 0.77, 0.87, 1.85]}}, "r²SCAN": {"distance_along_it_angstrom": [0.0, 1.4, 2.7, 4.06, 5.5, 6.53, 7.93], "uncorrected_energy_eV": [0.0, 0.07, 0.09, 0.37, 0.54, 0.52, -0.29], "lengths_angstrom": {"Ga11–Al178": [2.35, 2.35, 2.36, 2.38, 2.42, 2.49, 2.77], "Ga11–H271": [2.8, 2.18, 2.15, 2.22, 2.18, 1.91, 1.61], "Al164–O216": [1.93, 1.92, 1.86, 2.31, 3.06, 3.0, 2.99], "Al164–H272": [3.19, 2.82, 2.54, 1.99, 1.81, 1.68, 1.56], "Al178–H271": [4.29, 3.32, 2.77, 2.71, 2.48, 2.06, 1.69], "H271–H272": [0.75, 0.75, 0.76, 0.78, 0.78, 0.9, 1.88]}}}, "hydrogen's_vibrations_in_r²SCAN": {"moving_atoms_with_all_others_held": ["H271", "H272"], "harmonic_modes_per_cm": {"start": [231, 436, 624, 689, 827, 4273], "top": ["239i", 511, 612, 675, 1229, 3728], "end": [611, 740, 844, 1223, 1840, 2041], "H₂ in the gas": [4437]}, "zero_point_energy_to_add_eV": {"barrier": {"H": -0.02, "D": -0.014}, "top_over_H₂_in_the_gas": {"H": 0.14, "D": 0.1}, "reverse_barrier": {"H": -0.034, "D": -0.024}, "reaction_energy": {"H": 0.014, "D": 0.01}}}, "rates": {"about": "Estimates as (kT/h) exp(−barrier/kT), with any zero-point term above, and with no entropy or tunnelling. They are for atoms that already lie as at that end, so the supply of a reactant isn't in them. A barrier under 0.15 eV has none, nor has a path with no top between its ends, or an end that is held or that lies over a dip. The isotope ratio is from the harmonic partition functions of the modes above. An error of 0.1 eV is a factor of 18 at 125 °C, and of 6 at 400 °C.", "forward at 125 °C": {"log10_per_second": {"HSE06": 6.6, "HISS": 6.5, "r²SCAN": 6.3, "r²SCAN+rVV10": 6.2, "RPBE": 5.7}, "spread_in_decades": 0.9, "rate_over_that_with_D_for_every_moving_H": 1.6}, "forward at 400 °C": {"log10_per_second": {"HSE06": 9.4, "HISS": 9.3, "r²SCAN": 9.3, "r²SCAN+rVV10": 9.2, "RPBE": 8.9}, "spread_in_decades": 0.5, "rate_over_that_with_D_for_every_moving_H": 1.6}, "reverse at 125 °C": {"log10_per_second": {"HSE06": 2.3, "HISS": 0.2, "r²SCAN": 2.8, "r²SCAN+rVV10": 3.0, "RPBE": 4.9}, "spread_in_decades": 4.7, "rate_over_that_with_D_for_every_moving_H": 1.2}, "reverse at 400 °C": {"log10_per_second": {"HSE06": 6.9, "HISS": 5.6, "r²SCAN": 7.2, "r²SCAN+rVV10": 7.3, "RPBE": 8.4}, "spread_in_decades": 2.8, "rate_over_that_with_D_for_every_moving_H": 1.2}}, "electrons_in_HSE06": {"gap of amorphous InGa₃Zn₂O₈, eV": 2.86, "start": {"iao_charges": {"H271": 0.06, "H272": -0.03, "Al178": 1.01, "Al164": 1.32, "Ga11": 0.6}, "localised orbitals over the valence edge of amorphous InGa₃Zn₂O₈": [{"eV": 1.62, "spin": "both", "filling": 1.0, "largest_shares": {"Ga11": 0.32, "Al178": 0.19, "O193": 0.08, "O264": 0.08}}]}, "top": {"iao_charges": {"H271": 0.08, "H272": -0.12, "Al178": 1.06, "Al164": 1.3, "Ga11": 0.65}, "localised orbitals over the valence edge of amorphous InGa₃Zn₂O₈": [{"eV": 1.71, "spin": "both", "filling": 1.0, "largest_shares": {"Ga11": 0.19, "H271": 0.15, "H272": 0.13, "Al178": 0.11}}]}, "end": {"iao_charges": {"H271": -0.19, "H272": -0.29, "Al178": 1.26, "Al164": 1.15, "Ga11": 0.97}, "localised orbitals over the valence edge of amorphous InGa₃Zn₂O₈": [{"eV": 0.59, "spin": "both", "filling": 1.0, "largest_shares": {"H272": 0.44, "O137": 0.1, "H271": 0.09}}]}}, "ends_in_HSE06": {"start": [{"atom": "H271", "bonds_angstrom": {"H272": 0.749}}, {"atom": "H272", "bonds_angstrom": {"H271": 0.749}}, {"atom": "Al178", "bonds_angstrom": {"O264": 1.736, "O262": 1.758, "O122": 1.806, "Ga11": 2.356}, "bond_angles_degrees": [85.5, 99.9, 104.4, 116.8, 119.9, 130.4]}, {"atom": "Al164", "bonds_angstrom": {"O137": 1.737, "O215": 1.737, "O240": 1.787, "O216": 1.923}, "bond_angles_degrees": [91.5, 97.1, 104.4, 107.1, 114.9, 141.6]}, {"atom": "Ga11", "bonds_angstrom": {"O193": 1.906, "O216": 1.959, "O106": 1.998, "Al178": 2.356}, "bond_angles_degrees": [84.1, 91.2, 115.3, 116.7, 116.8, 123.7]}], "end": [{"atom": "H271", "bonds_angstrom": {"Ga11": 1.616, "Al178": 1.689}, "bond_angles_degrees": [113.8]}, {"atom": "H272", "bonds_angstrom": {"Al164": 1.56}}, {"atom": "Al178", "bonds_angstrom": {"H271": 1.689, "O264": 1.713, "O262": 1.749, "O122": 1.756}, "bond_angles_degrees": [90.9, 103.5, 105.6, 112.1, 119.1, 122.9]}, {"atom": "Al164", "bonds_angstrom": {"H272": 1.56, "O137": 1.721, "O215": 1.761, "O240": 1.795}, "bond_angles_degrees": [100.7, 105.5, 106.5, 108.0, 115.3, 121.3]}, {"atom": "Ga11", "bonds_angstrom": {"H271": 1.616, "O193": 1.823, "O216": 1.836, "O106": 1.864}, "bond_angles_degrees": [86.8, 94.4, 112.0, 114.4, 119.8, 130.5]}]}, "near_atoms_in_HSE06_angstrom": {"start": {"H272": [-1.82, 0.28, -2.84], "H271": [-2.14, 0.22, -2.17], "Al164": [-0.73, 1.32, -0.01], "O137": [-1.04, 0.19, 1.27], "O199": [1.12, -1.11, 2.13], "O215": [0.19, 2.63, 0.67], "Al178": [1.17, -2.14, -1.05], "Ga11": [0.56, -0.31, -2.4], "Al183": [2.53, -0.52, 1.24], "O216": [0.19, 1.48, -1.69], "O205": [2.56, 1.16, 0.71], "O262": [0.3, -2.94, 0.25], "O122": [2.65, -1.47, -0.26], "O240": [-2.35, 1.78, -0.61], "O61": [-3.23, -0.74, -0.23], "Al184": [-2.72, -0.68, 1.61], "Zn47": [-1.43, 2.37, -2.39], "O106": [2.45, 0.33, -2.46], "Al179": [2.22, 2.17, -2.14], "O264": [1.32, -3.02, -2.55], "Al172": [-4.09, 0.82, -0.36], "O193": [-0.25, -0.76, -4.06], "O226": [-1.33, 3.96, -1.16], "Ga25": [3.93, -0.82, -1.59], "Zn44": [-1.84, -1.75, -3.68], "Al157": [1.16, -4.48, 0.59], "O83": [-3.58, -1.75, -2.7], "O204": [-4.3, 1.09, -2.16], "O115": [2.78, -4.52, -0.14], "O260": [0.25, -5.16, -1.08], "O246": [-1.92, 2.83, -4.14], "O82": [-4.75, 2.58, -0.13], "Ga8": [-4.48, -0.28, -3.34], "O253": [-3.23, -0.01, -4.71], "Ga14": [1.28, -4.79, -2.66], "Ga18": [-2.54, 1.57, -5.37], "Al149": [5.47, 2.3, -2.48]}, "top, those over 0.1 Å from the start": {"H272": [0.0, 0.0, 0.0], "H271": [0.06, -0.33, -0.8], "Al164": [-0.97, 1.34, 0.39], "O137": [-1.36, 0.4, 1.75], "O199": [0.97, -1.1, 2.12], "O215": [0.2, 2.59, 0.54], "Al178": [1.12, -2.11, -1.16], "Ga11": [0.66, -0.19, -2.66], "Al183": [2.41, -0.55, 1.23], "O216": [0.44, 1.65, -2.25], "O262": [0.24, -2.9, 0.16], "O122": [2.54, -1.42, -0.32], "O61": [-3.22, -0.75, -0.11], "Al184": [-2.87, -0.72, 1.8], "Zn47": [-1.33, 2.34, -2.38], "O106": [2.55, 0.29, -2.6], "Al179": [2.22, 2.22, -2.31], "O264": [1.23, -2.98, -2.64], "O193": [-0.21, -0.72, -4.22], "Zn44": [-1.83, -1.59, -3.7], "O83": [-3.49, -1.64, -2.63], "O253": [-3.12, 0.0, -4.68]}, "end, those over 0.1 Å from the start": {"H272": [0.11, 0.08, -0.29], "H271": [0.05, -1.06, -1.75], "Al164": [-0.83, 1.18, 0.3], "O137": [-1.35, 0.41, 1.75], "O199": [0.97, -1.1, 2.15], "O215": [0.2, 2.6, 0.53], "Ga11": [0.7, -0.05, -2.83], "Al183": [2.37, -0.52, 1.23], "O216": [0.45, 1.71, -2.37], "O122": [2.51, -1.36, -0.34], "O61": [-3.2, -0.76, -0.11], "Al184": [-2.84, -0.69, 1.78], "O106": [2.52, 0.26, -2.6], "Al179": [2.24, 2.27, -2.32], "O193": [-0.22, -0.75, -4.25], "Zn44": [-1.86, -1.6, -3.73], "O83": [-3.5, -1.66, -2.66], "O204": [-4.16, 1.06, -2.14], "O82": [-4.75, 2.58, -0.33], "O253": [-3.11, -0.02, -4.7], "Al149": [5.58, 2.31, -2.32]}}, "other_routes_in_r²SCAN": ["Its top lies 0.01 eV under the given one's."], "run_times": ["r²SCAN relaxation in our DFT code (270 atoms): 85 s on 16 vCPUs (AMD EPYC).", "r²SCAN single point with a search for lower states in our DFT code, 5 runs (269 to 271 atoms): 137 to 259 s each on 16 vCPUs (AMD EPYC).", "sketches of the reaction's routes from a model of springs, 2 runs: 6 s each on 2 vCPUs (AMD EPYC).", "searches for saddles and their ends with a learned potential, and not DFT, 2 runs (271 atoms): 85 to 90 s each on one shared H100.", "r²SCAN single point in our DFT code, 5 runs (271 atoms): 59 to 74 s each on 16 vCPUs (AMD EPYC).", "r²SCAN relaxation of a reaction's end in our DFT code, 11 runs (269 to 271 atoms): 98 to 489 s each on 16 vCPUs (AMD EPYC, Intel Xeon).", "r²SCAN elastic band in our DFT code, 5 runs (271 atoms): 1,503 to 4,004 s each on 16 vCPUs (AMD EPYC, Intel Xeon).", "HSE06 relaxation in our DFT code (270 atoms): 25 s on one H200.", "HSE06 single point with a search for lower states in our DFT code (270 atoms): 588 s on 32 vCPUs (AMD EPYC).", "HSE06 relaxation of a reaction's end in our DFT code (271 atoms): 24 s on one H100.", "HSE06 relaxation of a reaction's end in our DFT code, 2 runs (269 to 271 atoms): 22 to 29 s each on one H200.", "HSE06 elastic band in our DFT code (271 atoms): 148 s on one H200.", "HSE06 single point with a search for lower states in our DFT code, 2 runs (271 atoms): 37 to 38 s each on one H100.", "HSE06 single point with a search for lower states in our DFT code, 2 runs (269 to 271 atoms): 38 s each on one H200.", "HISS single point with a search for lower states in our DFT code, 2 runs (271 atoms): 56 to 65 s each on one H100.", "HISS single point with a search for lower states in our DFT code (270 atoms): 559 s on 32 vCPUs (AMD EPYC).", "HISS single point with a search for lower states in our DFT code, 2 runs (269 to 271 atoms): 53 to 61 s each on one H200.", "RPBE single point with a search for lower states in our DFT code, 5 runs (269 to 271 atoms): 111 to 154 s each on 16 vCPUs (AMD EPYC).", "r²SCAN+rVV10 single point with a search for lower states in our DFT code, 5 runs (269 to 271 atoms): 140 to 203 s each on 16 vCPUs (AMD EPYC).", "r²SCAN displacements of hydrogen in our DFT code, 3 runs (271 atoms): 340 to 472 s each on 16 vCPUs (AMD EPYC).", "search of the reaction's routes with the learned potential PET-MAD (271 atoms): 1,504 s on 16 vCPUs (AMD EPYC)."]}